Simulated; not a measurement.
{"formula": "CaYCuSi3", "space_group": "Fmmm", "property": "Bader charges", "method": {"name": "r²SCAN, with Bader's analysis of the density", "program": "our DFT code", "known_error": "In our tests on over 100 crystals, our DFT code's and VASP's mean charges of an element differed by 0.01 e in the median, and by about 0.3 e at most, in perchlorates, where our DFT code's match a calculation with all the electrons."}, "notes": ["Sites are numbered by element in the order of the structure's list, and are given only where an element's atoms differ by 0.05 e or more.", "A Bader charge is not an oxidation state: in a salt it's usually smaller, and in an alloy it also counts how the atoms share the space.", "Our own script averages the atoms' charges, and gives any maximum of the density on a bond between two like atoms of a non-metal or metalloid to those atoms.", "Electrons between the atoms, as in an electride, count as an atom's unless the density has a maximum there."], "values": {"mean_charges_e": {"Ca": 1.38, "Y": 1.69, "Cu": -0.75, "Si": -0.77}, "charges_of_unlike_sites_e": {"Si1": -0.82, "Si2": -0.75}, "mean_basin_volumes_Å3": {"Ca": 13.4, "Y": 16.1, "Cu": 18.4, "Si": 22.7}}, "structure": {"cell": {"a": 8.02, "b": 8.388, "c": 13.817}, "sites": [["Ca", "8h", 0, 0.2462, 0], ["Y", "8f", 0.25, 0.25, 0.25], ["Cu", "8i", 0, 0, 0.3335], ["Si", "8i", 0, 0, 0.1704], ["Si", "16n", 0.2455, 0, 0.4142]], "relaxed_in": "r²SCAN", "starting_structure": "a calculated one from the Open Quantum Materials Database"}, "ground_state": {"method": "r²SCAN", "program": "our DFT code", "energy_above_hull_meV_per_atom": 17, "magnetic_order": "none"}, "run_times": {"this_property": ["Our DFT code, r²SCAN single point with Bader charges (12 atoms, 400 k-points): 14 s on 16 vCPUs (Intel Xeon)."]}}